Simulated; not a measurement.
{"formula": "CuAgAu2", "space_group": "P4/mmm", "property": "electric field gradients and quadrupole couplings", "method": {"name": "r²SCAN", "program": "dft", "known_error": "These runs use's own PAW data, which differ from the ground state's."}, "notes": ["The gradients are for atoms at rest. Vzz is the tensor's principal value of largest size. A coupling is the size of eQVzz/h, for the isotope's tabulated quadrupole moment Q (Stone, IAEA, INDC(NDS)-0833, 2021).", "Spin–orbit coupling is left out, which can move the gradients at and beside Au. In our tests it moved some heavy elements' by next to nothing, and Bi's in Bi₂Se₃ by over half."], "caution": "Some of these results are doubtful; see the notes after them.", "structure": {"cell": {"a": 4.02, "c": 3.964}, "sites": [["Cu", "1a", 0, 0, 0], ["Ag", "1c", 0.5, 0.5, 0], ["Au", "2e", 0, 0.5, 0.5]], "relaxed_in": "r²SCAN", "starting_structure": "a calculated one from the Alexandria database"}, "values": {"sites": {"Cu": {"Vzz_1e21_V_per_m2": -0.87, "asymmetry": 0.0, "isotope": "63Cu", "quadrupole_coupling_size_MHz": 4.63, "highest_NQR_line_MHz": 2.32}, "Ag": {"Vzz_1e21_V_per_m2": -2.85, "asymmetry": 0.0}, "Au": {"Vzz_1e21_V_per_m2": 6.5, "asymmetry": 0.34, "Vzz_axis": "along c", "isotope": "197Au", "quadrupole_coupling_size_MHz": 86.0, "highest_NQR_line_MHz": 43.8}}}, "ground_state": {"method": "r²SCAN", "program": "dft", "energy_above_hull_meV_per_atom": 45, "magnetic_order": "none"}, "notes_on_the_results": {"notes": ["By Löwdin's projections in the DFT code, Au's d orbitals hold 9.77 electrons, and dxy + dx²−y² − (dxz + dyz)/2 − dz² is −0.01, with z along the axis of Vzz. These counts move charge from anions to cations, so they compare only between sites with like neighbours, and to about 0.03 electron. A positive imbalance makes Vzz more positive, but uneven p orbitals, which aren't counted, often outweigh it.", "The gradient at Au is less sure than the known error says. Those of linear gold(I) were 11 to 38% too small, and those of square-planar gold(III) up to 1.9 mm/s off, most of all where the measured one is near zero.", "At Cu and Ag, a coarser mesh of k-points may change the gradient by up to a quarter, or by 0.04 × 10²¹ V/m² where it is small.", "The remaining notes are on the crystal's structure and ground state.", "The crystal lies 45 meV per atom above another structure of this formula, one from Alexandria in space group P4/mmm too but with its atoms arranged differently."]}, "run_times": {"this_property": ["r²SCAN single point with electric field gradients (4 atoms, 15,200 k-points): 2.1 min on 4 vCPUs (Intel Xeon).", "r²SCAN single point with electric field gradients on a coarser k-mesh as a check (4 atoms, 6,000 k-points): 31 s on 4 vCPUs (Intel Xeon).", "r²SCAN single point (4 atoms, 3,168 k-points): 21 s on 4 vCPUs (Intel Xeon).", "Together these used 12 vCPU-minutes."]}}